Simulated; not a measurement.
{"series": "A free film of a compound in the phase polar orthorhombic (Pca2₁) with (001) faces, 6 layers of cations thick, in a 1×2 cell, at its crystal's own lattice, with 2 × (OH⁻ added on the polarisation's positive face and H⁺ added on its negative one) in the cell, doped with 1 × (1 Ba for the host's cation and 1 O vacancy) in the cell", "what_changes": "the compound", "about": "These values are gathered from the members' own records, and the series may have further members that aren't given here. A pair of members is compared in the methods that have both. The methods disagree on it if two put it in opposite orders, each by more than any stated margin, and it's otherwise too close to tell if one is within that margin. Signs are counted likewise. A percentage is null where the mean size is within the margin. Agreement between methods doesn't show that they're right.", "quantities": [{"quantity": "the segregation energy from the middle to the top layer, in eV for each atom of the first-named dopant", "methods_and_checks": ["Single points, in VASP unless another code is named, on r²SCAN+rVV10 structures that the learned potential PET-MAD searched, at 0 K with static nuclei. One-shot HSE06 is HSE06's energy and levels on r²SCAN+rVV10's orbitals, without self-consistency. Each member is in the lowest form that was found to keep its phase and its dopants' depth, and their sites in those needn't be alike. r²SCAN+rVV10's segregation energies, against 4 estimated from annealed surfaces (Y in ZrO2 and Al2O3, Ca in MgO and Mg in Al2O3): 143% off on average (our mark is 50%), and 3 are too large in size; 4 of 4 have the right sign. This missed our marks. Their trends across dopants, and the solution energies, are unchecked. A search with twice the effort, from another seed, found a lower form, by over 0.05 eV a cell, in 3 of 35 of the dopants' depths that keep their phase. The largest gain was 1.05 eV a cell, or 70% of their mean solution energy."], "members": [{"member": "HfO2", "note": "Its record lists doubts. Its top is the polarisation's negative face.", "r²SCAN+rVV10": -2.896, "r²SCAN": -2.824, "PBEsol": -2.584, "LDA": -2.673, "one-shot HSE06": -2.725}, {"member": "ZrO2", "note": "Its record lists doubts. Its top is the polarisation's negative face.", "r²SCAN+rVV10": -2.472, "r²SCAN": -2.416, "PBEsol": -2.218, "LDA": -2.319, "one-shot HSE06": -2.363}, {"member": "Hf0.5Zr0.5O2", "note": "Its record lists doubts. With the dopants in the middle, the bonds of a face's layer change by 0.46 Å, though the film passes our mark, so the values that count from it include that rearrangement. Its top is the polarisation's negative face.", "r²SCAN+rVV10": -2.706, "r²SCAN": -2.575, "PBEsol": -2.367, "LDA": -2.552, "one-shot HSE06": -2.474}], "agreement": {"margin": 0.03, "all methods": {"on_each_member's_sign": {"agree": 3, "disagree": 0}, "on_each_pair's_order": {"agree": 3, "disagree": 0}}, "r²SCAN against r²SCAN+rVV10": {"on_each_member's_sign": {"agree": 3, "disagree": 0}, "on_each_pair's_order": {"agree": 3, "disagree": 0}, "mean_difference": 0.0863, "mean_absolute_difference_as_percent_of_the_mean_size": 3.2, "mean_absolute_difference_in_changes_between_members_as_percent_of_their_mean_size": 17.7}, "PBEsol against r²SCAN+rVV10": {"on_each_member's_sign": {"agree": 3, "disagree": 0}, "on_each_pair's_order": {"agree": 3, "disagree": 0}, "mean_difference": 0.302, "mean_absolute_difference_as_percent_of_the_mean_size": 11.2, "mean_absolute_difference_in_changes_between_members_as_percent_of_their_mean_size": 20.0}, "LDA against r²SCAN+rVV10": {"on_each_member's_sign": {"agree": 3, "disagree": 0}, "on_each_pair's_order": {"agree": 3, "disagree": 0}, "mean_difference": 0.177, "mean_absolute_difference_as_percent_of_the_mean_size": 6.6, "mean_absolute_difference_in_changes_between_members_as_percent_of_their_mean_size": 16.5}, "one-shot HSE06 against r²SCAN+rVV10": {"on_each_member's_sign": {"agree": 3, "disagree": 0}, "on_each_pair's_order": {"agree": 3, "disagree": 0}, "mean_difference": 0.171, "mean_absolute_difference_as_percent_of_the_mean_size": 6.3, "mean_absolute_difference_in_changes_between_members_as_percent_of_their_mean_size": 29.0}}}, {"quantity": "the segregation energy from the middle to the bottom layer, in eV for each atom of the first-named dopant", "methods_and_checks": ["Single points, in VASP unless another code is named, on r²SCAN+rVV10 structures that the learned potential PET-MAD searched, at 0 K with static nuclei. One-shot HSE06 is HSE06's energy and levels on r²SCAN+rVV10's orbitals, without self-consistency. Each member is in the lowest form that was found to keep its phase and its dopants' depth, and their sites in those needn't be alike. r²SCAN+rVV10's segregation energies, against 4 estimated from annealed surfaces (Y in ZrO2 and Al2O3, Ca in MgO and Mg in Al2O3): 143% off on average (our mark is 50%), and 3 are too large in size; 4 of 4 have the right sign. This missed our marks. Their trends across dopants, and the solution energies, are unchecked. A search with twice the effort, from another seed, found a lower form, by over 0.05 eV a cell, in 3 of 35 of the dopants' depths that keep their phase. The largest gain was 1.05 eV a cell, or 70% of their mean solution energy."], "members": [{"member": "HfO2", "note": "Its record lists doubts. Its top is the polarisation's negative face.", "r²SCAN+rVV10": -2.502, "r²SCAN": -2.461, "PBEsol": -2.219, "LDA": -2.218, "one-shot HSE06": -2.345}, {"member": "ZrO2", "note": "Its record lists doubts. Its top is the polarisation's negative face.", "r²SCAN+rVV10": -2.207, "r²SCAN": -2.184, "PBEsol": -1.961, "LDA": -1.992, "one-shot HSE06": -2.108}, {"member": "Hf0.5Zr0.5O2", "note": "Its record lists doubts. With the dopants in the middle, the bonds of a face's layer change by 0.46 Å, though the film passes our mark, so the values that count from it include that rearrangement. Its top is the polarisation's negative face.", "r²SCAN+rVV10": -2.374, "r²SCAN": -2.276, "PBEsol": -2.049, "LDA": -2.157, "one-shot HSE06": -2.153}], "agreement": {"margin": 0.03, "all methods": {"on_each_member's_sign": {"agree": 3, "disagree": 0}, "on_each_pair's_order": {"agree": 3, "disagree": 0}}, "r²SCAN against r²SCAN+rVV10": {"on_each_member's_sign": {"agree": 3, "disagree": 0}, "on_each_pair's_order": {"agree": 3, "disagree": 0}, "mean_difference": 0.054, "mean_absolute_difference_as_percent_of_the_mean_size": 2.3, "mean_absolute_difference_in_changes_between_members_as_percent_of_their_mean_size": 25.4}, "PBEsol against r²SCAN+rVV10": {"on_each_member's_sign": {"agree": 3, "disagree": 0}, "on_each_pair's_order": {"agree": 3, "disagree": 0}, "mean_difference": 0.285, "mean_absolute_difference_as_percent_of_the_mean_size": 12.1, "mean_absolute_difference_in_changes_between_members_as_percent_of_their_mean_size": 26.8}, "LDA against r²SCAN+rVV10": {"on_each_member's_sign": {"agree": 3, "disagree": 0}, "on_each_pair's_order": {"agree": 3, "disagree": 0}, "mean_difference": 0.239, "mean_absolute_difference_as_percent_of_the_mean_size": 10.1, "mean_absolute_difference_in_changes_between_members_as_percent_of_their_mean_size": 23.4}, "one-shot HSE06 against r²SCAN+rVV10": {"on_each_member's_sign": {"agree": 3, "disagree": 0}, "on_each_pair's_order": {"agree": 3, "disagree": 0}, "mean_difference": 0.159, "mean_absolute_difference_as_percent_of_the_mean_size": 6.7, "mean_absolute_difference_in_changes_between_members_as_percent_of_their_mean_size": 41.4}}}, {"quantity": "the solution energy in the middle, against the dopants' and the host's own compounds, in eV for each atom of the first-named dopant", "methods_and_checks": ["Single points, in VASP unless another code is named, on r²SCAN+rVV10 structures that the learned potential PET-MAD searched, at 0 K with static nuclei. One-shot HSE06 is HSE06's energy and levels on r²SCAN+rVV10's orbitals, without self-consistency. Each member is in the lowest form that was found to keep its phase and its dopants' depth, and their sites in those needn't be alike. r²SCAN+rVV10's segregation energies, against 4 estimated from annealed surfaces (Y in ZrO2 and Al2O3, Ca in MgO and Mg in Al2O3): 143% off on average (our mark is 50%), and 3 are too large in size; 4 of 4 have the right sign. This missed our marks. Their trends across dopants, and the solution energies, are unchecked. A search with twice the effort, from another seed, found a lower form, by over 0.05 eV a cell, in 3 of 35 of the dopants' depths that keep their phase. The largest gain was 1.05 eV a cell, or 70% of their mean solution energy."], "members": [{"member": "HfO2", "note": "Its record lists doubts. Its top is the polarisation's negative face.", "r²SCAN+rVV10": 0.643, "r²SCAN": 0.581, "PBEsol": 0.407, "LDA": 0.331, "one-shot HSE06": 0.458}, {"member": "ZrO2", "note": "Its record lists doubts. Its top is the polarisation's negative face.", "r²SCAN+rVV10": 0.462, "r²SCAN": 0.408, "PBEsol": 0.205, "LDA": 0.166, "one-shot HSE06": 0.277}, {"member": "Hf0.5Zr0.5O2", "note": "Its record lists doubts. With the dopants in the middle, the bonds of a face's layer change by 0.46 Å, though the film passes our mark, so the values that count from it include that rearrangement. Its top is the polarisation's negative face.", "r²SCAN+rVV10": 0.55, "r²SCAN": 0.433, "PBEsol": 0.237, "LDA": 0.268, "one-shot HSE06": 0.286}], "agreement": {"margin": 0.03, "all methods": {"on_each_member's_sign": {"agree": 3, "disagree": 0}, "on_each_pair's_order": {"agree": 2, "disagree": 0, "too_close_to_tell": 1}}, "r²SCAN against r²SCAN+rVV10": {"on_each_member's_sign": {"agree": 3, "disagree": 0}, "on_each_pair's_order": {"agree": 2, "disagree": 0, "too_close_to_tell": 1}, "mean_difference": -0.0777, "mean_absolute_difference_as_percent_of_the_mean_size": 14.1, "mean_absolute_difference_in_changes_between_members_as_percent_of_their_mean_size": 34.8}, "PBEsol against r²SCAN+rVV10": {"on_each_member's_sign": {"agree": 3, "disagree": 0}, "on_each_pair's_order": {"agree": 3, "disagree": 0}, "mean_difference": -0.269, "mean_absolute_difference_as_percent_of_the_mean_size": 48.7, "mean_absolute_difference_in_changes_between_members_as_percent_of_their_mean_size": 42.5}, "LDA against r²SCAN+rVV10": {"on_each_member's_sign": {"agree": 3, "disagree": 0}, "on_each_pair's_order": {"agree": 3, "disagree": 0}, "mean_difference": -0.297, "mean_absolute_difference_as_percent_of_the_mean_size": 53.8, "mean_absolute_difference_in_changes_between_members_as_percent_of_their_mean_size": 16.6}, "one-shot HSE06 against r²SCAN+rVV10": {"on_each_member's_sign": {"agree": 3, "disagree": 0}, "on_each_pair's_order": {"agree": 2, "disagree": 0, "too_close_to_tell": 1}, "mean_difference": -0.211, "mean_absolute_difference_as_percent_of_the_mean_size": 38.3, "mean_absolute_difference_in_changes_between_members_as_percent_of_their_mean_size": 43.6}}}, {"quantity": "the solution energy in the top layer, against the dopants' and the host's own compounds, in eV for each atom of the first-named dopant", "methods_and_checks": ["Single points, in VASP unless another code is named, on r²SCAN+rVV10 structures that the learned potential PET-MAD searched, at 0 K with static nuclei. One-shot HSE06 is HSE06's energy and levels on r²SCAN+rVV10's orbitals, without self-consistency. Each member is in the lowest form that was found to keep its phase and its dopants' depth, and their sites in those needn't be alike. r²SCAN+rVV10's segregation energies, against 4 estimated from annealed surfaces (Y in ZrO2 and Al2O3, Ca in MgO and Mg in Al2O3): 143% off on average (our mark is 50%), and 3 are too large in size; 4 of 4 have the right sign. This missed our marks. Their trends across dopants, and the solution energies, are unchecked. A search with twice the effort, from another seed, found a lower form, by over 0.05 eV a cell, in 3 of 35 of the dopants' depths that keep their phase. The largest gain was 1.05 eV a cell, or 70% of their mean solution energy."], "members": [{"member": "HfO2", "note": "Its record lists doubts. Its top is the polarisation's negative face.", "r²SCAN+rVV10": -2.253, "r²SCAN": -2.244, "PBEsol": -2.177, "LDA": -2.342, "one-shot HSE06": -2.266}, {"member": "ZrO2", "note": "Its record lists doubts. Its top is the polarisation's negative face.", "r²SCAN+rVV10": -2.01, "r²SCAN": -2.008, "PBEsol": -2.012, "LDA": -2.153, "one-shot HSE06": -2.087}, {"member": "Hf0.5Zr0.5O2", "note": "Its record lists doubts. With the dopants in the middle, the bonds of a face's layer change by 0.46 Å, though the film passes our mark, so the values that count from it include that rearrangement. Its top is the polarisation's negative face.", "r²SCAN+rVV10": -2.156, "r²SCAN": -2.141, "PBEsol": -2.129, "LDA": -2.284, "one-shot HSE06": -2.188}], "agreement": {"margin": 0.03, "all methods": {"on_each_member's_sign": {"agree": 3, "disagree": 0}, "on_each_pair's_order": {"agree": 3, "disagree": 0}}, "r²SCAN against r²SCAN+rVV10": {"on_each_member's_sign": {"agree": 3, "disagree": 0}, "on_each_pair's_order": {"agree": 3, "disagree": 0}, "mean_difference": 0.00867, "mean_absolute_difference_as_percent_of_the_mean_size": 0.4, "mean_absolute_difference_in_changes_between_members_as_percent_of_their_mean_size": 5.3}, "PBEsol against r²SCAN+rVV10": {"on_each_member's_sign": {"agree": 3, "disagree": 0}, "on_each_pair's_order": {"agree": 3, "disagree": 0}, "mean_difference": 0.0337, "mean_absolute_difference_as_percent_of_the_mean_size": 1.6, "mean_absolute_difference_in_changes_between_members_as_percent_of_their_mean_size": 32.1}, "LDA against r²SCAN+rVV10": {"on_each_member's_sign": {"agree": 3, "disagree": 0}, "on_each_pair's_order": {"agree": 3, "disagree": 0}, "mean_difference": -0.12, "mean_absolute_difference_as_percent_of_the_mean_size": 5.6, "mean_absolute_difference_in_changes_between_members_as_percent_of_their_mean_size": 22.2}, "one-shot HSE06 against r²SCAN+rVV10": {"on_each_member's_sign": {"agree": 3, "disagree": 0}, "on_each_pair's_order": {"agree": 3, "disagree": 0}, "mean_difference": -0.0407, "mean_absolute_difference_as_percent_of_the_mean_size": 1.9, "mean_absolute_difference_in_changes_between_members_as_percent_of_their_mean_size": 26.3}}}, {"quantity": "the change in the top's vacuum level over the bottom's, with the dopants in the top layer, in eV", "methods_and_checks": ["Single points, in VASP unless another code is named, on r²SCAN+rVV10 structures that the learned potential PET-MAD searched, at 0 K with static nuclei. One-shot HSE06 is HSE06's energy and levels on r²SCAN+rVV10's orbitals, without self-consistency. Each member is in the lowest form that was found to keep its phase and its dopants' depth, and their sites in those needn't be alike. It hasn't been checked against measurements. A search with twice the effort, from another seed, found a lower form, by over 0.05 eV a cell, in 3 of 35 of the dopants' depths that keep their phase. The largest gain was 1.05 eV a cell, or 70% of their mean solution energy. With hydrogen on the faces, the levels depend on which of several nearly tied arrangements is lowest. In 33 of our first 94 watered films with several forms, those within 0.1 eV of each other differed by over 0.5 eV in the vacuum's step, and by up to 1.9 eV, or 30% of an ionisation energy. A doped film often has several nearly tied forms, and which is lowest can change the vacuum's step by 1 eV, or as much as its whole size."], "members": [{"member": "HfO2", "note": "Its record lists doubts. Its top is the polarisation's negative face.", "r²SCAN+rVV10": 0.57, "r²SCAN": 0.57, "PBEsol": 0.55, "LDA": 0.57}, {"member": "ZrO2", "note": "Its record lists doubts. Its top is the polarisation's negative face.", "r²SCAN+rVV10": 0.57, "r²SCAN": 0.57, "PBEsol": 0.55, "LDA": 0.58}, {"member": "Hf0.5Zr0.5O2", "note": "Its record lists doubts. With the dopants in the middle, the bonds of a face's layer change by 0.46 Å, though the film passes our mark, so the values that count from it include that rearrangement. Its top is the polarisation's negative face.", "r²SCAN+rVV10": 0.46, "r²SCAN": 0.46, "PBEsol": 0.45, "LDA": 0.47}], "agreement": {"margin": 0.05, "all methods": {"on_each_member's_sign": {"agree": 3, "disagree": 0}, "on_each_pair's_order": {"agree": 2, "disagree": 0, "too_close_to_tell": 1}}, "r²SCAN against r²SCAN+rVV10": {"on_each_member's_sign": {"agree": 3, "disagree": 0}, "on_each_pair's_order": {"agree": 2, "disagree": 0, "too_close_to_tell": 1}, "mean_difference": 0.0, "mean_absolute_difference_as_percent_of_the_mean_size": 0.0, "mean_absolute_difference_in_changes_between_members_as_percent_of_their_mean_size": 0.0}, "PBEsol against r²SCAN+rVV10": {"on_each_member's_sign": {"agree": 3, "disagree": 0}, "on_each_pair's_order": {"agree": 2, "disagree": 0, "too_close_to_tell": 1}, "mean_difference": -0.0167, "mean_absolute_difference_as_percent_of_the_mean_size": 3.1, "mean_absolute_difference_in_changes_between_members_as_percent_of_their_mean_size": 9.1}, "LDA against r²SCAN+rVV10": {"on_each_member's_sign": {"agree": 3, "disagree": 0}, "on_each_pair's_order": {"agree": 2, "disagree": 0, "too_close_to_tell": 1}, "mean_difference": 0.00667, "mean_absolute_difference_as_percent_of_the_mean_size": 1.2, "mean_absolute_difference_in_changes_between_members_as_percent_of_their_mean_size": 9.1}}}]}